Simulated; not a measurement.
{"formula": "Hf2Pd2In", "space_group": "P4/mbm", "property": "phonon spectrum", "method": {"name": "harmonic phonons by finite displacements in r²SCAN", "program": "Our DFT code for the forces and phonopy 4.13 for the interpolation, with our own scripts for the force constants and sums", "known_error": "In our tests of r²SCAN, 11 of 136 crystals with a measured structure had an imaginary mode, and in 7 crystals whose lowest mode was at 20i to 73i cm⁻¹, VASP's lay within 9 cm⁻¹ of it."}, "notes": ["The force constants are from frozen waves at 7 distinct wavevectors, on a superlattice that is at least 13 Å across.", "The electrons are smeared by 0.15 eV, which weakens any anomaly that comes from the Fermi surface.", "The zone's boundary is listed only where a wave doubles the cell.", "In a metal an imaginary mode can depend on the functional: in our test on a compound without moments, one of about 70i cm⁻¹ in r²SCAN was a real 75 in PBEsol.", "The k-points can move a metal's low modes far: in our tests a denser mesh raised one by half in one metal, and made a large imaginary one real in another.", "The dispersion's lines are in the reciprocal axes of the conventional cell, and run from Γ up to the wave that doubles the primitive cell. A point with * is interpolated, which is least sure for the lowest branches, and can make a real mode imaginary.", "A negative frequency is an imaginary one.", "The values leave out spin–orbit coupling.", "The remaining notes are on the crystal's structure and ground state.", "A real form can lie above another if it is made at high pressure or temperature. DFT can also misrank two forms, as r²SCAN puts rutile above anatase, and hcp Co above bcc."], "caution": "Some of these results are doubtful; see the notes after them.", "values": {"has_imaginary_modes": true, "most_imaginary_frequency_cm-1": -52, "most_imaginary_at": "Z", "highest_frequency_cm-1": 209, "optical_frequencies_at_gamma_cm-1": [64, 73, 77, 78, 78, 83, 88, 88, 97, 100, 114, 114, 123, 129, 129, 130, 134, 134, 141, 146, 149, 150, 150, 162, 162, 199, 209], "frequencies_at_zone_boundary_cm-1": {"Z": [-52, -19, -19, 66, 81, 85, 85, 90, 101, 108, 108, 112, 112, 116, 118, 118, 121, 124, 131, 135, 137, 137, 141, 141, 156, 157, 168, 168, 195, 196], "R": [-41, -41, 50, 50, 74, 74, 91, 91, 101, 101, 106, 106, 112, 112, 118, 118, 120, 120, 137, 137, 137, 137, 153, 153, 155, 155, 161, 161, 197, 197], "A": [-33, -33, 49, 49, 76, 76, 83, 83, 97, 97, 105, 105, 110, 110, 111, 111, 125, 125, 143, 143, 146, 146, 149, 149, 151, 151, 153, 153, 199, 199], "X": [49, 49, 52, 52, 68, 68, 81, 81, 82, 82, 96, 96, 104, 104, 111, 111, 129, 129, 129, 129, 141, 141, 148, 148, 155, 155, 159, 159, 205, 205], "M": [54, 54, 55, 55, 68, 68, 68, 68, 91, 91, 98, 98, 102, 102, 116, 116, 127, 127, 133, 133, 139, 139, 146, 146, 154, 154, 156, 156, 206, 206]}, "dispersion_cm-1": {"(ζ, 0, 0)": {"ζ = 0": [0, 0, 0, 64, 73, 77, 78, 78, 83, 88, 88, 97, 100, 114, 114, 123, 129, 129, 130, 134, 134, 141, 146, 149, 150, 150, 162, 162, 199, 209], "ζ = 1/4*": [25, 27, 45, 65, 67, 71, 74, 82, 82, 84, 91, 100, 101, 109, 113, 124, 124, 126, 133, 136, 137, 140, 144, 147, 152, 156, 160, 161, 201, 208], "ζ = 1/2": [49, 49, 52, 52, 68, 68, 81, 81, 82, 82, 96, 96, 104, 104, 111, 111, 129, 129, 129, 129, 141, 141, 148, 148, 155, 155, 159, 159, 205, 205]}, "(ζ, ζ, 0)": {"ζ = 0": [0, 0, 0, 64, 73, 77, 78, 78, 83, 88, 88, 97, 100, 114, 114, 123, 129, 129, 130, 134, 134, 141, 146, 149, 150, 150, 162, 162, 199, 209], "ζ = 1/4*": [30, 37, 61, 64, 68, 68, 73, 76, 82, 87, 90, 99, 104, 107, 115, 116, 126, 128, 133, 136, 137, 142, 143, 145, 154, 155, 158, 161, 202, 207], "ζ = 1/2": [54, 54, 55, 55, 68, 68, 68, 68, 91, 91, 98, 98, 102, 102, 116, 116, 127, 127, 133, 133, 139, 139, 146, 146, 154, 154, 156, 156, 206, 206]}, "(0, 0, ζ)": {"ζ = 0": [0, 0, 0, 64, 73, 77, 78, 78, 83, 88, 88, 97, 100, 114, 114, 123, 129, 129, 130, 134, 134, 141, 146, 149, 150, 150, 162, 162, 199, 209], "ζ = 1/4*": [44, 44, 58, 58, 67, 70, 79, 88, 96, 96, 101, 101, 110, 116, 116, 117, 124, 125, 125, 132, 132, 138, 147, 147, 152, 157, 163, 163, 197, 202], "ζ = 1/2": [-52, -19, -19, 66, 81, 85, 85, 90, 101, 108, 108, 112, 112, 116, 118, 118, 121, 124, 131, 135, 137, 137, 141, 141, 156, 157, 168, 168, 195, 196]}}, "density_of_states": {"bin_width_cm-1": 20, "percent_of_modes": [0, 2, 7, 11, 13, 19, 16, 21, 2, 3, 3], "percent_imaginary": 1.8}, "mean_frequency_cm-1": null, "zero_point_energy_meV_per_atom": null, "vibrational_entropy_J_per_K_mol_atoms": null, "isochoric_heat_capacity_J_per_K_mol_atoms": null}, "structure": {"cell": {"a": 7.501, "c": 3.365}, "sites": [["Hf", "4g", 0.1667, 0.6667, 0], ["Pd", "4h", 0.3704, 0.8704, 0.5], ["In", "2b", 0, 0, 0.5]], "relaxed_in": "r²SCAN", "starting_structure": "a calculated one from the Materials Project"}, "ground_state": {"method": "r²SCAN", "program": "our DFT code", "energy_above_hull_meV_per_atom": 10, "magnetic_order": "none"}, "notes_on_the_results": {"notes": ["The imaginary modes weren't calculated again with more k-points, although too few can make one where the bands are steep.", "There are imaginary modes at 3 of the 7 wavevectors that were calculated. The lowest calculated mode is 52i cm⁻¹ at Z. It has 56% of its kinetic energy on Pd and 44% on Hf. Pd moves furthest. So the crystal, as calculated, would distort at 0 K, unless zero-point motion prevents it. Heat can make such a structure stable, which harmonic phonons can't show.", "The sums over the modes don't count as values, since they need every mode to be real. With every imaginary mode, which is 1.8% of all, taken as a real one of the same size, the sums over the zone give a mean frequency of 115 cm⁻¹, a zero-point energy of 21.4 meV per atom, and at 298 K an entropy of 42.2 and a heat capacity of 24.2 J/(K·mol of atoms). The lowest gap in the spectrum runs from 168 to 195 cm⁻¹.", "The remaining notes are on the crystal's structure and ground state.", "The crystal lies 10 meV per atom above another structure of this formula, one from the Materials Project in space group P4_2/mnm."]}, "run_times": {"this_property": ["Our DFT code, r²SCAN single point (10 atoms, 512 k-points): 28 s on 4 vCPUs (AMD EPYC).", "Our DFT code, r²SCAN single point, 33 runs: from 39 s (10 atoms, 512 k-points) to 4.9 min (40 atoms, 128 k-points) on 16 vCPUs (AMD EPYC), summing to 79 min.", "phonopy, phonon spectrum and thermal properties from given force constants (10 atoms): 2 s on 4 vCPUs (AMD EPYC).", "phonopy, phonon density of states from given force constants (10 atoms): 2 s on 4 vCPUs (AMD EPYC).", "phonopy, phonon dispersion from given force constants (10 atoms): 1 s on 4 vCPUs (AMD EPYC).", "Together these used 21 vCPU-hours."]}}